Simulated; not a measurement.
{"formula": "PdCl2", "space_group": "R-3", "property": "orbital make-up of the electronic states", "method": {"name": "r²SCAN+rVV10, with Löwdin's projections of the states", "program": "our DFT code", "known_error": "In our tests on 61 crystals, our DFT code and VASP agreed within 0.05 eV on a centre and 1 point on a share nine times in ten, but another choice of orbitals often changes a share by 10 to 60% of itself, and typically moves a centre by 0.1 eV, or by 0.3 for an early metal's d and 0.7 for a metal's p."}, "notes": ["Our DFT code projects the states on free atoms' orbitals, made orthogonal by Löwdin's method, and our own script averages over energy, so counts and shares are approximate.", "A shell's centre is the mean energy of the middle 80% of its filled states, over all its element's atoms, and its marks are the means around their 10% and 90% points. Its count includes its share of the bonds, so a formally empty shell has one too.", "Energies are from the valence-band top, and states are counted down to −12 eV, or −17 for Cl 3p. A shell may have gaps between its marks, so its centre is a mean and needn't be a level. Weight in a distant band can pull a mark far out, and the centre too.", "The shares of the highest filled and the lowest empty state are means over any states that are degenerate with them. Those within 0.3 eV can differ, since a flatter band nearby can outweigh that state.", "The rest of the states lies in shells that aren't named, such as most elements' outer s, or in no orbital, as between the atoms. Most metals' empty p shells aren't projected on, so their neighbours' counts and shares take in part of that weight.", "The remaining notes are on the crystal's structure and ground state.", "Another structure of this formula may hold other molecules, as an isomer does, and then isn't a form of the same compound."], "caution": "The crystal's structure or ground state is in some doubt; see the notes after the results.", "values": {"filled_shells": {"Pd 4d": {"electrons_per_atom": 8.8, "centre_eV": -2.04, "lower_mark_eV": -4.9, "upper_mark_eV": -0.4}, "Cl 3p": {"electrons_per_atom": 5.3, "centre_eV": -3.1, "lower_mark_eV": -5.2, "upper_mark_eV": -0.7}}, "shares_within_0.3_eV_of_the_valence_band_top_percent": {"Pd 4d": 68, "Cl 3p": 25, "the rest": 7}, "shares_within_0.3_eV_of_the_conduction_band_bottom_percent": {"Cl 3p": 49, "Pd 4d": 47, "the rest": 5}, "shares_of_the_highest_filled_state_percent": {"Pd 4d": 68, "Cl 3p": 24, "the rest": 8}, "shares_of_the_lowest_empty_state_percent": {"Cl 3p": 53, "Pd 4d": 43, "the rest": 4}}, "structure": {"cell": {"a": 12.916, "c": 8.536}, "sites": [["Pd", "18f", 0.0582, 0.1669, 0.3392], ["Cl", "18f", 0.0507, 0.7768, 0.5017], ["Cl", "18f", 0.0586, 0.1677, 0.8169]], "relaxed_in": "r²SCAN+rVV10", "starting_structure": "a calculated one from the Materials Project"}, "ground_state": {"method": "r²SCAN+rVV10", "program": "our DFT code", "energy_above_hull_meV_per_atom": 5, "magnetic_order": "none"}, "notes_on_the_results": {"notes": ["The remaining notes are on the crystal's structure and ground state.", "The crystal lies 5 meV per atom above another structure of this formula, one from the Materials Project in space group P2_1/c.", "In our tests on crystals of molecules, so narrow a gap in r²SCAN+rVV10 was typically 25 to 40% narrower than HSE06's."]}, "run_times": {"this_property": ["Our DFT code, r²SCAN+rVV10 single point with density of states (18 atoms, 4×4×4 k-mesh, 8×8×8 k-mesh for the density of states): 32 s on 16 vCPUs (AMD EPYC)."]}}